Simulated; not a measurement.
{"material": "PtSb₂", "family": "compounds of solder joints and wire bonds", "design": {"compound": "PtSb2", "pad": "Pt", "solder": "Sb"}, "formula": "PtSb2", "started_from": "a measured structure of the plain compound (Zeitschrift für anorganische und allgemeine Chemie, 1994; Crystallography Open Database 9012348)", "space_group_of_that_start": "Pa-3", "method": "r²SCAN, at 0 K, with the cell and atoms relaxed and without spin–orbit coupling. Most runs of bands are", "check_against_measurements": {"summary": "For plain compounds the change of volume passed its check against diffraction, where differences between two missed by 1.6 percentage points (root mean square, 106 crystals), or 2.1 for those of Fe and Co (19). Differences in the heat missed calorimetry's by 11 kJ for each mole of atoms on 44 crystals, and by 9 on 8 of Fe and Co. Young's modulus was compared with measurements on 15, one of them calculated in another structure, while Fe₃Al, tried later, gave no value. The energy above rivals is unchecked.", "properties": {"change of volume": {"bar": "met", "least_change_taken_as_resolved": "2.2 percentage points"}, "heat of reaction": {"bar": "missed, with an error in a change of 11 kJ for each mole of atoms, against a bar of 8 and 27 for predicting no change", "least_change_taken_as_resolved": "11.1 kJ/mol of atoms"}, "Young's modulus": {"bar": "missed, with an error in a ratio of a factor of 1.33, against a bar of 1.22 and 1.58 for predicting no change", "least_change_taken_as_resolved": "34%"}}}, "warnings": "The compound is in the lowest of the ordered structures that were tried, which isn't always the one that is known, and it may form only when hot or under pressure. Most measured compounds of Cu, Ni, Fe and Co give out more heat than is calculated, so a positive heat needn't mean that one doesn't form. The rivals are the elements and a list of binary compounds, calculated in the same way, with no solid solutions or ternary compounds. Phonons aren't tested.", "volume_change_on_forming_from_the_solid_elements_percent": -12.38, "heat_of_formation_kJ_per_mole_of_atoms": -51.17, "energy_above_its_rivals_kJ_per_mole_of_atoms": -23.57, "rivals_lowest_mixture_by_shares_of_the_atoms": {"Sb": 0.333, "PtSb": 0.667}, "largest_move_of_an_atom_on_relaxing_angstrom": 0.0, "largest_strain_of_the_cells_shape_percent": 0.0, "passes_the_test_of_stability": true, "test_of_stability": "On relaxing, no atom moves by over 0.6 Å and the cell's shape strains by at most 12%. The crystal also lies at most 5 kJ for each mole of atoms above its rivals, or, if the compound without additives already lies above its own rivals, at most 5 kJ more than that.", "volume_cubic_angstrom_per_atom": 22.926, "density_g_per_cm3": 10.59, "structure_before_relaxing": {"cell_angstrom": [[6.442, 0.0, 0.0], [0.0, 6.442, 0.0], [0.0, 0.0, 6.442]], "symbols": ["Pt", "Pt", "Pt", "Pt", "Sb", "Sb", "Sb", "Sb", "Sb", "Sb", "Sb", "Sb"], "fractional_positions": [[0.0, 0.0, 0.0], [0.5, 0.0, 0.5], [0.5, 0.5, 0.0], [0.0, 0.5, 0.5], [0.3753, 0.3753, 0.3753], [0.6247, 0.6247, 0.6247], [0.1247, 0.6247, 0.8753], [0.8753, 0.3753, 0.1247], [0.8753, 0.1247, 0.6247], [0.1247, 0.8753, 0.3753], [0.6247, 0.8753, 0.1247], [0.3753, 0.1247, 0.8753]]}, "structure_after_relaxing": {"cell_angstrom": [[6.5038, -0.0, 0.0], [-0.0, 6.5038, 0.0], [0.0, 0.0, 6.5038]], "symbols": ["Pt", "Pt", "Pt", "Pt", "Sb", "Sb", "Sb", "Sb", "Sb", "Sb", "Sb", "Sb"], "fractional_positions": [[0.0, 0.0, 0.0], [0.5, 0.0, 0.5], [0.5, 0.5, 0.0], [0.0, 0.5, 0.5], [0.37548, 0.37548, 0.37548], [0.62452, 0.62452, 0.62452], [0.12452, 0.62452, 0.87548], [0.87548, 0.37548, 0.12452], [0.87548, 0.12452, 0.62452], [0.12452, 0.87548, 0.37548], [0.62452, 0.87548, 0.12452], [0.37548, 0.12452, 0.87548]]}, "hill_moduli_GPa": {"young": 174.7, "bulk": 117.3, "shear": 69.8}, "elastic_constants_in_the_relaxed_structures_axes_GPa": [[243.9, 53.9, 53.9, 0.0, 0.0, -0.0], [53.9, 243.9, 53.9, 0.0, 0.0, -0.0], [53.9, 53.9, 243.9, -0.0, 0.0, -0.0], [0.0, 0.0, -0.0, 56.7, 0.0, -0.0], [0.0, 0.0, 0.0, 0.0, 56.7, -0.0], [-0.0, -0.0, -0.0, -0.0, -0.0, 56.7]], "elasticity": "Voigt order xx, yy, zz, yz, xz, xy, with engineering shears, from stresses under strains of about 1% with the atoms relaxed. The moduli are Hill's means for random grains.", "unchecked_band_gap_on_the_k_mesh_eV_negative_for_an_overlap": {"r²SCAN": 0.01, "HSE06 (r²SCAN's plus their difference on a coarser mesh)": 0.09}, "run_times": ["r²SCAN relaxation of the cell, 2 runs (12 atoms): 16 to 28 s each on 16 vCPUs (Intel Xeon).", "r²SCAN relaxation in a strained cell, 3 runs (12 atoms): 52 to 107 s each on 16 vCPUs (AMD EPYC).", "r²SCAN bands in the DFT code, 2 runs (12 atoms): 5 to 8 s each on 16 vCPUs (AMD EPYC).", "HSE06 bands in the DFT code (12 atoms): 61 s on 16 vCPUs (AMD EPYC)."]}